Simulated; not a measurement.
{"material": "amorphous InGaZnO₄", "defect": "holes trapped by the film itself, singly and as a closed-shell pair", "method": "These results are calculated by density functional theory, in the hybrid HSE06 unless a key names another functional. The film is modelled by 6 periodic cells, with no surface, which were chosen from 8 for a low energy and a wide gap. First the learned potential PET-MAD-S 1.6 quenched them from the melt at about 60 K/ps, with springs to keep hot anions from pairing. r²SCAN then aged each by keeping whichever of over 100 local disturbances lowered it, and r²SCAN+rVV10 relaxed it to zero stress. Plain r²SCAN then relaxed its atoms once more. Each site is one cell, with the deepest trap that was found in it at each charge. A pair can lie elsewhere than a single carrier, or switch several bonds, so U needn't be one trap's. Our plane-wave PAW DFT code relaxed each charge at fixed volume and spin, first in r²SCAN (500 eV) from distorted starts and from the neighbouring charges' structures, and then in HSE06 (450 eV) from the best of those, at the k-point (¼, ¼, ¼), with Γ too for the band edges. Spin–orbit coupling and zero-point motion are left out. Charged cells have Kumagai and Oba's correction, and vertical levels that of Gake et al., both in our own code, with the film's dielectric constants from perturbation theory in r²SCAN, at Γ in one to three of its cells.", "known_error": "In our tests, mostly on vacancies, H and main-group guests in oxides and nitrides, a site's thermodynamic level in HSE06 moved by 0.05 eV in VASP at the same structures (root mean square), by 0.2 in a cell four times as large, and by 0.2 with 60% more starts, which moved a mean of six sites by 0.1. Most hardly moved, and a few by 1 eV or more. Those starts moved HSE06's vertical levels by 0.4 eV, and formation energies in both HSE06 and r²SCAN by 0.2, apart from two sites in Si₃N₄. Where we compared them, HSE06's gaps of such cells lay from about 1.5 eV under measured ones (SiO₂ and AlN) to about 1 over (Nb₂O₅), so whether a level near an edge is in a real film's gap isn't settled.", "check_against_measurements": "In HSE06, eleven vertical levels in amorphous oxides were 0.9 eV from measured absorption, photoemission and detrapping energies (root mean square), which misses our bar of 0.6, though an absorption also has the attraction that these leave out. The error in a change was 1.2 eV, against 2.1 for predicting none. HSE06's thermodynamic levels in two silicate glasses failed against redox potentials in melts: under 80% of pairs were in order, and changes were worse than predicting none. A melt compensates each charge and these cells don't, and the errors follow the defect's charge, by about 1 eV for each unit.", "definitions": "A level is the Fermi level at which two relaxed charges are equal in energy, whatever barrier lies between them. A vertical level keeps the atoms of its first charge, and has no attraction between electron and hole. Each method's edges are its own highest filled and lowest empty levels of the same cell with nothing added. They can be tail states, and they and the film's own traps can lie on the miscoordinated atoms that a fast quench leaves. U is the level at which a charge gains an electron less that at which it loses one. A carrier counts as spread if under about half of it lies in a sphere of 15 atoms' volume. So small a cell can't hold a shallow, hydrogen-like state. A state with no unpaired electron is spin-restricted. Each method has its own state of each charge, which is the lowest that it found, except that one with a spread carrier has to be 0.7 eV lower to count. Charges that weren't tried can be lower, as the film itself can trap further carriers. A bond is any contact within 0.45 Å of the covalent radii's sum that no third atom bridges at over 80°.", "charges_tried": ["+2", "+1", "0"], "sites": 6, "levels": [{"charges": "+2/+1", "above_valence_edge_in_hse06_ev": {"mean": 1.28, "standard_deviation": 0.34, "sites": 6}, "below_conduction_edge_in_hse06_ev": {"mean": 1.42, "standard_deviation": 0.29, "sites": 6}, "above_valence_edge_by_site_in_hse06_ev": [1.32, 1.28, 1.07, 1.16, 0.92, 1.9], "above_valence_edge_in_r2scan_ev": {"mean": 0.0, "standard_deviation": 0.29, "sites": 6}}, {"charges": "+1/0", "above_valence_edge_in_hse06_ev": {"mean": 0.62, "standard_deviation": 0.11, "sites": 6}, "below_conduction_edge_in_hse06_ev": {"mean": 2.07, "standard_deviation": 0.2, "sites": 6}, "above_valence_edge_by_site_in_hse06_ev": [0.47, 0.7, 0.53, 0.62, 0.75, 0.66], "above_valence_edge_in_r2scan_ev": {"mean": -0.07, "standard_deviation": 0.07, "sites": 6}}, {"charges": "+2/0", "above_valence_edge_in_hse06_ev": {"mean": 0.95, "standard_deviation": 0.18, "sites": 6}, "below_conduction_edge_in_hse06_ev": {"mean": 1.74, "standard_deviation": 0.17, "sites": 6}, "above_valence_edge_by_site_in_hse06_ev": [0.9, 0.99, 0.8, 0.89, 0.83, 1.28], "above_valence_edge_in_r2scan_ev": {"mean": -0.03, "standard_deviation": 0.13, "sites": 6}}], "vertical_levels": [{"from_charge": "+1", "to_charge": "+2", "above_valence_edge_in_hse06_ev": {"mean": -0.69, "sites": 1}, "below_conduction_edge_in_hse06_ev": {"mean": 3.39, "sites": 1}, "above_valence_edge_by_site_in_hse06_ev": [null, null, -0.69, null, null, null], "notes_on_hse06": ["At 5 of the 6 sites there is no value, as a carrier lay away from the defect, the orbital nearest the gap wasn't the defect's, the changed state wasn't found on it, or a calculation failed. The mean leaves such sites out.", "At 1 of the 6 sites it lies within the valence band."]}, {"from_charge": "+1", "to_charge": "0", "above_valence_edge_in_hse06_ev": {"mean": 2.09, "standard_deviation": 0.28, "sites": 6}, "below_conduction_edge_in_hse06_ev": {"mean": 0.6, "standard_deviation": 0.33, "sites": 6}, "above_valence_edge_by_site_in_hse06_ev": [1.71, 2.32, 1.82, 2.09, 2.23, 2.4]}], "u_by_charge_in_hse06_ev": {"+1": {"mean": -0.65, "standard_deviation": 0.36, "sites": 6}}, "states_in_hse06": [{"charge": "+2", "sites_by_where_its_carriers_lie": {"bound": 6}, "sites_where_it_is_the_lowest_of_the_charges_tried_somewhere_in_the_gap": 6, "sites_by_unpaired_electrons": {"0": 6}, "sites_with_a_new_bond_between_anions": {"O–O": 6}}, {"charge": "+1", "sites_by_where_its_carriers_lie": {"bound": 6}, "sites_where_it_is_the_lowest_of_the_charges_tried_somewhere_in_the_gap": 0, "sites_by_unpaired_electrons": {"1": 6}, "sites_by_element_with_most_spin": {"O": 6}}, {"charge": "0", "sites_where_it_is_the_lowest_of_the_charges_tried_somewhere_in_the_gap": 6, "sites_by_unpaired_electrons": {"0": 6}}], "film": {"cells": 6, "atoms_in_a_cell": {"Ga": 15, "In": 15, "O": 60, "Zn": 15}, "atoms_of_all_its_cells_by_number_of_bonds_in_r2scan": {"Ga": {"4": 48, "5": 37, "6": 5}, "In": {"5": 43, "6": 47}, "O": {"2": 1, "3": 147, "4": 210, "5": 2}, "Zn": {"3": 1, "4": 60, "5": 28, "6": 1}}, "density_in_r2scan_rvv10_g_per_cm3": 6.09, "static_dielectric_constant_in_r2scan": 12.78, "electronic_dielectric_constant_in_r2scan": 4.14, "gap_in_hse06_ev": 2.69, "gap_in_r2scan_ev": 1.5}, "run_times": ["a batch of r²SCAN relaxations in our DFT code, 61 runs (105 atoms): 16 to 777 s each on 16 vCPUs (AMD EPYC).", "a batch of r²SCAN single points in our DFT code, 6 runs (105 atoms): 10 to 14 s each on 16 vCPUs (AMD EPYC).", "a batch of HSE06 relaxations in our DFT code, 38 runs (105 atoms): 85 to 4,338 s each on 16 vCPUs (AMD EPYC, Intel Xeon).", "a batch of HSE06 single points in our DFT code, 12 runs (105 atoms): 35 to 502 s each on 16 vCPUs (AMD EPYC)."]}